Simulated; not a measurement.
{"formula": "Rb2VBr4", "space_group": "I4/mmm", "property": "Bader charges", "method": {"name": "r²SCAN+U+rVV10 (U = 1 eV on V), with Bader's analysis of the density", "program": "our DFT code", "known_error": "In our tests on over 100 crystals, our DFT code's and VASP's mean charges of an element differed by 0.01 e in the median, and by about 0.3 e at most, in perchlorates, where our DFT code's match a calculation with all the electrons."}, "notes": ["A Bader charge is not an oxidation state: in a salt it's usually smaller, and in an alloy it also counts how the atoms share the space.", "Our own script averages the atoms' charges, and gives any maximum of the density on a bond between two like atoms of a non-metal or metalloid to those atoms.", "The remaining notes are on the crystal's structure and ground state.", "In our tests on five chlorides and bromides, the gap in r²SCAN with a U was up to 1.5 eV too narrow.", "r²SCAN+U+rVV10 can choose the wrong magnetic order, or give one to a crystal that really has none."], "values": {"mean_charges_e": {"Rb": 0.86, "V": 1.36, "Br": -0.77}, "mean_basin_volumes_Å3": {"Rb": 29.2, "V": 12.1, "Br": 38.8}}, "structure": {"cell": {"a": 5.25, "c": 16.813}, "sites": [["Rb", "4e", 0, 0, 0.359], ["V", "2a", 0, 0, 0], ["Br", "4c", 0, 0.5, 0], ["Br", "4e", 0, 0, 0.1584]], "relaxed_in": "r²SCAN+U+rVV10 (U = 1 eV on V)", "starting_structure": "a calculated one from the Alexandria database"}, "ground_state": {"method": "r²SCAN+U+rVV10", "program": "our DFT code", "energy_above_hull_meV_per_atom": 27, "magnetic_order": "antiferromagnetic"}, "notes_on_the_results": {"notes": ["The basins leave out 3% of the cell, where the density is under 0.001 electrons per bohr³."]}, "run_times": {"this_property": ["Our DFT code, r²SCAN+U+rVV10 single point with Bader charges (14 atoms, 90 k-points, spin-polarised): 34 s on 16 vCPUs (Intel Xeon)."]}}